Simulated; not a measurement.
{"formula": "SrIrGa", "space_group": "P4/nmm", "property": "electric field gradients and quadrupole couplings", "method": {"name": "r²SCAN", "program": "dft", "known_error": "These runs use's own PAW data, which differ from the ground state's."}, "notes": ["The gradients are for atoms at rest. Vzz is the tensor's principal value of largest size. A coupling is the size of eQVzz/h, for the isotope's tabulated quadrupole moment Q (Stone, IAEA, INDC(NDS)-0833, 2021).", "Spin–orbit coupling is left out, which can move the gradients at and beside Ir. In our tests it moved some heavy elements' by next to nothing, and Bi's in Bi₂Se₃ by over half."], "caution": "Some of these results are doubtful; see the notes after them.", "values": {"sites": {"Sr": {"Vzz_1e21_V_per_m2": -2.78, "asymmetry": 0.0, "isotope": "87Sr", "quadrupole_coupling_size_MHz": 20.5, "highest_NQR_line_MHz": 3.41}, "Ir": {"Vzz_1e21_V_per_m2": 25.6, "asymmetry": 0.0, "Vzz_axis": "along c", "isotope": "191Ir", "quadrupole_coupling_size_MHz": 505, "highest_NQR_line_MHz": 253}, "Ga": {"Vzz_1e21_V_per_m2": 0.56, "asymmetry": 0.0, "isotope": "69Ga", "quadrupole_coupling_size_MHz": 2.31, "highest_NQR_line_MHz": 1.16}}}, "structure": {"origin_choice": 2, "cell": {"a": 4.381, "c": 7.452}, "sites": [["Sr", "2c", 0.25, 0.25, 0.3059], ["Ir", "2a", 0.75, 0.25, 0], ["Ga", "2c", 0.25, 0.25, 0.8329]], "relaxed_in": "r²SCAN", "starting_structure": "a calculated one from the Open Quantum Materials Database"}, "ground_state": {"method": "r²SCAN", "program": "dft", "energy_above_hull_meV_per_atom": 0, "magnetic_order": "none"}, "notes_on_the_results": {"notes": ["By Löwdin's projections in the DFT code, Ir's d orbitals hold 8.14 electrons, and dxy + dx²−y² − (dxz + dyz)/2 − dz² is −0.24, with z along the axis of Vzz. These counts move charge from anions to cations, so they compare only between sites with like neighbours, and to about 0.03 electron. A positive imbalance makes Vzz more positive, but uneven p orbitals, which aren't counted, often outweigh it.", "The gradient at Ir is less sure than the known error says.", "At Sr and Ga, a coarser mesh of k-points may change the gradient by up to a quarter, or by 0.04 × 10²¹ V/m² where it is small.", "The remaining notes are on the crystal's structure and ground state.", "The ground state's bands, in r²SCAN, touch or overlap only slightly, and that functional can close a real gap.", "Spin–orbit coupling takes the ground state's density of states at the Fermi level from 0.12 to 0.26 per eV per atom."]}, "run_times": {"this_property": ["r²SCAN single point with electric field gradients (6 atoms, 2,704 k-points): 32 s on 4 vCPUs (Intel Xeon).", "r²SCAN single point with electric field gradients on a coarser k-mesh as a check (6 atoms, 1,280 k-points): 29 s on 4 vCPUs (Intel Xeon).", "r²SCAN single point (6 atoms, 640 k-points): 18 s on 4 vCPUs (AMD EPYC).", "Together these used 5.3 vCPU-minutes."]}}